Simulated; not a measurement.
{"formula": "LaAg2BiO2Se2", "space_group": "P4mm", "property": "Raman spectrum", "method": {"name": "harmonic modes at Γ, from force constants, Born charges and Raman tensors by perturbation theory in r²SCAN, with Placzek's formula for a powder's areas at 532 nm and 300 K, off resonance", "program": "The DFT code, with our own scripts for the modes, their symmetries and their areas", "known_error": "In our tests on 40 insulators, half of 110 measured Raman lines were met within 1.4%, and nine in ten within 7%; the line of largest area was the one that is measured strongest in 8 of 10 crystals (whose spectra we took from memory), and no efficiency was set against a measured one."}, "notes": ["Strongest means of largest area. Widths aren't calculated, and a narrow line may stand taller.", "Only a few kinds of bond are examined in naming a mode's motion, so it may also stretch others.", "The vibrations are calculated without spin–orbit coupling, which can shift them with such heavy atoms.", "Stability away from Γ wasn't calculated.", "The remaining notes are on the crystal's structure and ground state.", "The ground state's two gaps alone don't show whether spin–orbit coupling has inverted the bands.", "r²SCAN puts Cu's and Ag's filled d levels too high, so such a compound's gap is typically 0.6 to 1.1 eV too narrow, and can close.", "With spin–orbit coupling a gap in r²SCAN is usually too narrow, unless the bands are inverted, so it needn't be nearer the real one than the gap without."], "caution": "Some of these results are doubtful; see the notes after them.", "values": {"lines_allowed_by_symmetry": 14, "strongest_line_cm-1": 175, "strongest_line_percent_of_area": 28, "strongest_line_efficiency_1e-9_per_cm_per_sr": 3500, "total_efficiency_1e-9_per_cm_per_sr": 12000, "lines": [{"frequency_cm-1": 17, "symmetry": "E", "area_percent_of_strongest": null, "kinetic_energy_and_motion": "Bi 62%, Se 25%"}, {"frequency_cm-1": 44, "symmetry": "E", "area_percent_of_strongest": null, "kinetic_energy_and_motion": "Ag 57%, Se 23%, La 16%"}, {"frequency_cm-1": 64, "symmetry": "B1", "area_percent_of_strongest": 47, "kinetic_energy_and_motion": "Ag 100%"}, {"frequency_cm-1": 78, "symmetry": "A1", "area_percent_of_strongest": 26, "kinetic_energy_and_motion": "Ag 35%, Bi 32%, Se 16%"}, {"frequency_cm-1": 87, "symmetry": "E", "area_percent_of_strongest": 79, "kinetic_energy_and_motion": "Se 56%, Ag 23%"}, {"frequency_cm-1": 112, "symmetry": "E", "area_percent_of_strongest": 7, "kinetic_energy_and_motion": "La 43%, Se 41%"}, {"frequency_cm-1": 133, "symmetry": "E", "area_percent_of_strongest": 9, "kinetic_energy_and_motion": "Ag 68%, Se 31%"}, {"frequency_cm-1": 137, "symmetry": "A1", "area_percent_of_strongest": 2, "kinetic_energy_and_motion": "Se 61%, Ag 33%"}, {"frequency_cm-1": 153, "symmetry": "A1", "area_percent_of_strongest": 4, "kinetic_energy_and_motion": "Se 48%, La 31%, Bi 19%"}, {"frequency_cm-1": 175, "symmetry": "A1", "area_percent_of_strongest": 100, "kinetic_energy_and_motion": "Se 52%, La 31%, Bi 16%"}, {"frequency_cm-1": 247, "symmetry": "E", "area_percent_of_strongest": 21, "kinetic_energy_and_motion": "O 89%; stretches Bi–O"}, {"frequency_cm-1": 329, "symmetry": "B1", "area_percent_of_strongest": 48, "kinetic_energy_and_motion": "O 100%; stretches La–O and Bi–O"}, {"frequency_cm-1": 406, "symmetry": "E", "area_percent_of_strongest": 3, "kinetic_energy_and_motion": "O 99%; stretches La–O"}, {"frequency_cm-1": 425, "symmetry": "A1", "area_percent_of_strongest": 5, "kinetic_energy_and_motion": "O 92%; stretches La–O and Bi–O"}], "optical_modes_by_where_symmetry_allows_them": {"Raman": "2B1", "Raman and infrared": "5A1 + 7E"}, "mean_electronic_permittivity": 8.98}, "structure": {"cell": {"a": 4.066, "c": 9.49}, "sites": [["Ag", "2c", 0.5, 0, 0], ["La", "1a", 0, 0, 0.3693], ["Bi", "1b", 0.5, 0.5, 0.6255], ["O", "2c", 0.5, 0, 0.5044], ["Se", "1a", 0, 0, 0.8064], ["Se", "1b", 0.5, 0.5, 0.204]], "relaxed_in": "r²SCAN", "starting_structure": "a calculated one from the Open Quantum Materials Database"}, "ground_state": {"method": "r²SCAN", "program": "dft", "energy_above_hull_meV_per_atom": 11, "magnetic_order": "none"}, "notes_on_the_results": {"notes": ["Its lines under 50 cm⁻¹ aren't counted among the strongest, in the shares or in the efficiencies. They lie close to the laser's own line, and their areas go nearly as the inverse square of an unsure frequency. As calculated, and in percent of the strongest line above 50 cm⁻¹, those areas are 2964 at 17 and 253 at 44 cm⁻¹.", "The line at 87 cm⁻¹ is 79% as strong as the strongest, so the calculation's error could make them change places.", "In the vibration at 175 cm⁻¹, with the largest move of an atom taken as 0.1 Å, the first-order changes of length include +0.03 Å for Bi–O (2.34 Å long), +0.04 Å for La–O (2.40 Å long), +0.06 to +0.07 Å for Ag–Se (2.74 to 2.81 Å long) and −0.09 Å for La–Se (3.28 Å long).", "For the three strongest lines above 50 cm⁻¹, the sites with at least 15% of the kinetic energy are: La (31%), Se2 (26%), Se1 (26%) and Bi (16%) in the A1 line at 175 cm⁻¹; Se1 (41%), Ag (23%) and Se2 (15%) in the E line at 87 cm⁻¹; O (100%) in the B1 line at 329 cm⁻¹. An element's sites are numbered in the structure's order.", "With a least direct gap of only 0.86 eV in r²SCAN, the Raman strengths are rough, and in our test a gap of 1.2 eV gave ZnO the wrong strongest line. They grow fast as a gap narrows, so any error in the gap shows in them, and a laser of 2.33 eV that is near the real gap, or above it, gives other strengths, by resonance.", "The lowest frequency is too near zero to tell whether the crystal would distort, since for such a vibration a real one under 20 cm⁻¹ can't be told from an imaginary one.", "The polar mode at 17 cm⁻¹ is so soft that a small error in the forces would move it far.", "Polar modes are given at their transverse frequencies, with only the Raman area that is scattered within about 15 cm⁻¹ of those. Their longitudinal and oblique waves scatter at other frequencies, up to 499 cm⁻¹, and are left out of the lines, the total and the shares.", "The remaining notes are on the crystal's structure and ground state.", "In a separate calculation of its elastic constants at 0 K, a strain lowered the structure's energy, so it came out mechanically unstable. These values are for it undistorted."]}, "run_times": {"this_property": ["r²SCAN DFPT Γ-point phonons, permittivity and Born charges with their ground state (8 atoms, 144 k-points, 486-point k-mesh for the density and further k-points of its own for the field's response): 91 s on 16 vCPUs (AMD EPYC).", "r²SCAN DFPT Γ-point phonons with their ground state (8 atoms, 576 k-points): 72 s on 16 vCPUs (AMD EPYC).", "r²SCAN DFPT Raman tensors and χ⁽²⁾ with their ground state (8 atoms, 108 k-points, 1,014-point k-mesh for the density and further k-points of its own for the field's response): 5.1 min on 16 vCPUs (AMD EPYC).", "Together these used 2.1 vCPU-hours."]}}